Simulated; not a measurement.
{"property": "binding energies and charge levels of a defect pair", "host": "wurtzite GaN", "formula": "GaN", "space_group": "P6_3mc", "defect": "an interstitial F next to an interstitial H", "symbol": "F_i–H_i", "method": "The defects' values and the gaps are calculated by DFT, and not measured. The main ones are the hybrid HSE06's, with r²SCAN's beside them where those were obtained. The program is the DFT code, a plane-wave PAW code, at 420 eV, with one mean-value k-point in each supercell. In every functional the cell is held at r²SCAN's lattice, and the host's sites and the distances between them are r²SCAN's. At each charge r²SCAN relaxed many starts in the small cell (sites, bonds made or broken, spins and random moves), and the best of those in the main cell. HSE06 then relaxed the best few at the charges that might be stable, with further starts where a carrier might settle on one atom. Charged cells have Kumagai and Oba's correction (Phys. Rev. B 89, 195205), by our own code, with the static permittivity. Band edges are the perfect crystal's in the same functional, a hybrid's from a coarse mesh plus r²SCAN's change to a fine one, and they aren't shifted to the measured gap. As a check of the size, r²SCAN's lowest structures were relaxed again in the large cell. There is no spin–orbit coupling, dispersion term or vibrational energy. Each run's spin is collinear and fixed. Open shells with no net spin were tried only on dangling bonds in a covalent crystal, or where some moments had turned over by themselves. Holes on separate anions were mostly tried only with parallel spins, so their net spin is undecided.", "known_error": "Against 60 measured levels of pairs, most of them in Si and none a deep one in an oxide, this method's HSE06 missed by 0.09 eV on average and by at most 0.42, so close levels or spins may be in the wrong order, and 14 of the 60 came out metastable or at or beyond a band's edge. Against 18 measured binding energies HSE06 missed by 0.21 eV on average and by at most 0.74, nearly always binding too strongly. Other functionals' values weren't checked against measurements. Levels in wide-gap oxides and nitrides are probably less sure, since they move with the share of exact exchange. The large cell moved about 95% of r²SCAN's levels and bindings by 0.09 eV or less, though it tends to move a layered host's further. Searching 61 defects again, with three times the random moves, found a lower state in HSE06 for 5 of them, by 0.2 to 0.5 eV, and at 7 of 183 stable charges.", "definitions": "The two parts are nearest neighbours of their kinds of site, and an interstitial lies beside its partner or on an atom beside it. A binding energy is the separate parts' energy less the pair's, so it's positive where they attract. At a fixed charge the parts share it in the cheapest way that their counted states allow, which may leave a hole (h⁺) or an electron (e⁻) to the crystal. At a given Fermi level each has its own stable charge, and electrons come and go at that level. A neutral defect is the lowest of its neutral state and its charged ones with their carriers given to the crystal, at the band's edge or self-trapped. Each charge has the lowest sites, shape and spin that were found for it, so a level may join states on unlike sites. Levels are thermodynamic. Stable charges, structures and unlabelled values are HSE06's. A level at or just beyond an edge is of a localised state, and may lie inside the real gap, above all where HSE06's is too narrow. Another functional's values are for the same charges, from its own valence band, and may lie outside its own gap. They're left out where no such state was obtained in it, or its lowest isn't counted. A state isn't counted if a carrier has over 30% of its weight spread on the far half of the atoms, so shallow, hydrogen-like levels are missing, and such a donor or acceptor shows as charged across the gap. Nor is one in which the host breaks down at an extreme charge, by joining its anions with more holes than the parts bring or by further atoms leaving their sites, though most that have a milder charge's shape do count, as do most pairs with v_O at +2. Such states weren't searched in full. A state's energy is its cell's less the perfect cell's, with its electrons exchanged at the valence band's top and no reservoir for its atoms. Its nearest atoms are in Å from its middle. An atom's moment is the spin in its share of the cell, which can be a neighbour's dangling bond's. A small v is a vacancy.", "notes_with_values_in_HSE06_unless_they_name_another_method": ["Some of these results are doubtful; see the notes after them."], "band_gap_eV": {"HSE06": 3.2, "r2SCAN": 2.35}, "binding_energies": {"at_fixed_charge": [{"reaction": "F_i(+1) + H_i(+1) → F_i–H_i(+2)", "doubt": "Undecided, since in HSE06 it would move by +0.4 eV with the rearranged states that aren't counted.", "binding_eV": {"HSE06": 0.06, "r2SCAN": 0.06, "r2SCAN_in_the_large_cell": 0.1}}, {"reaction": "F_i(0) + H_i(+1) → F_i–H_i(+1)", "binding_eV": {"HSE06": 0.81, "r2SCAN": 0.81, "r2SCAN_in_the_large_cell": 0.84}}, {"reaction": "F_i(-1) + H_i(+1) → F_i–H_i(0)", "binding_eV": {"HSE06": 1.4, "r2SCAN": 1.38, "r2SCAN_in_the_large_cell": 1.38}}], "by_fermi_level_in_HSE06": [{"fermi_level": "the valence band's top", "reaction": "F_i(+1) + H_i(+1) → F_i–H_i(+2)", "doubt": "Undecided, since in HSE06 it would move by +0.4 eV with the rearranged states that aren't counted.", "binding_eV": {"HSE06": 0.06}}, {"fermi_level": "mid-gap", "reaction": "F_i(-1) + H_i(+1) → F_i–H_i(0)", "binding_eV": {"HSE06": 1.4}}, {"fermi_level": "the conduction band's bottom", "reaction": "F_i(-1) + H_i(-1) → F_i–H_i(0) + 2 e⁻", "binding_eV": {"HSE06": 0.67}}], "between_neutral_defects_in_HSE06": {"binding_eV": {"HSE06": 3.93}, "with_their_carriers_in_the_crystal": ["H_i(+1)"]}}, "stable_charges_in_HSE06": [2, 1, 0], "charge_transition_levels": [{"transition": "(+2/+1)", "above_valence_band_eV": {"HSE06": 0.03, "r2SCAN": -0.7, "r2SCAN_in_the_large_cell": -0.69}, "below_conduction_band_in_HSE06_eV": 3.17}, {"transition": "(+1/0)", "above_valence_band_eV": {"HSE06": 0.08, "r2SCAN": -0.41, "r2SCAN_in_the_large_cell": -0.39}, "below_conduction_band_in_HSE06_eV": 3.12}], "parts_alone": {"F_i": {"stable_charges_in_HSE06": [1, -1], "charge_transition_levels": [{"transition": "(+1/-1)", "above_valence_band_eV": {"HSE06": 0.73, "r2SCAN": 0.1, "r2SCAN_in_the_large_cell": 0.1}, "below_conduction_band_in_HSE06_eV": 2.47}], "levels_of_metastable_charges_between": [{"transition": "(+1/0)", "above_valence_band_eV": {"HSE06": 0.78, "r2SCAN": 0.05, "r2SCAN_in_the_large_cell": 0.05}, "below_conduction_band_in_HSE06_eV": 2.42}, {"transition": "(0/-1)", "above_valence_band_eV": {"HSE06": 0.67, "r2SCAN": 0.16, "r2SCAN_in_the_large_cell": 0.14}, "below_conduction_band_in_HSE06_eV": 2.52}]}, "H_i": {"stable_charges_in_HSE06": [1, -1], "charge_transition_levels": [{"transition": "(+1/-1)", "above_valence_band_eV": {"HSE06": 2.83, "r2SCAN": 2.22, "r2SCAN_in_the_large_cell": 2.22}, "below_conduction_band_in_HSE06_eV": 0.37}], "levels_of_metastable_charges_between": [{"transition": "(0/-1)", "above_valence_band_eV": {"HSE06": 2.01, "r2SCAN": 1.48}, "below_conduction_band_in_HSE06_eV": 1.18}]}}, "states": [{"method": "HSE06", "charge": 2, "stable_for_fermi_levels_eV": [0.0, 0.03], "net_spin_μB": 0, "structure": "One H lies between the sites, with 1 N at 1.02 Å. One F lies 0.81 Å from a 4-fold site of N, with 1 N at 1.44 Å, 1 H at 1.89 Å and 1 Ga at 2.09 Å. Those two atoms are 1.89 Å apart. Of the host's other atoms, these have drawn apart: Ga–N from 1.95 to 3.04 Å and Ga–N from 1.95 to 2.86 Å.", "energy_eV": {"HSE06": -821.174}, "of_which_Kumagai_Oba_correction_eV": 0.777, "nearest_atoms": ["H -0.81 -0.47 -0.13", "F 0.81 0.47 0.13", "N -0.32 -0.18 0.72", "Ga 2.24 1.29 1.40", "Ga 0.31 0.18 -2.04", "Ga -1.61 1.18 1.39", "Ga 0.21 -1.98 1.39", "N -3.01 0.13 0.62", "N -1.40 -2.67 0.62", "N -1.36 1.07 -2.00", "N 0.24 -1.71 -2.00", "Ga -1.36 -2.64 -1.35", "Ga -2.97 0.14 -1.35", "N 1.93 1.12 -2.08"], "next_state_found": {"method": "HSE06", "higher_by_eV": {"HSE06": 0.12}, "net_spin_μB": 0, "structure": "One H lies between the sites, with 1 N at 1.03 Å. One F lies 0.79 Å from a 4-fold site of N, with 1 N at 1.46 Å, 1 H at 1.91 Å and 2 Ga at 2.09 to 2.14 Å. Those two atoms are 1.91 Å apart. Of the host's other atoms, these have drawn apart: Ga–N from 1.95 to 3.03 Å and Ga–N from 1.95 to 2.80 Å."}}, {"method": "HSE06", "charge": 1, "stable_for_fermi_levels_eV": [0.03, 0.08], "net_spin_μB": 1, "structure": "One H lies between the sites, with 1 N at 1.02 Å. One F lies between the sites, with 2 Ga at 1.88 to 1.91 Å, 1 N at 2.07 Å and 1 H at 2.30 Å. Those two atoms are 2.30 Å apart. Of the host's other atoms, these have drawn apart: Ga–N from 1.95 to 3.09 Å and Ga–N from 1.95 to 2.80 Å. Its largest moments, in μB, are 0.72 on N.", "energy_eV": {"HSE06": -821.144}, "of_which_Kumagai_Oba_correction_eV": 0.222, "nearest_atoms": ["H 0.35 -0.94 -0.55", "F -0.35 0.94 0.55", "N 0.96 -0.13 -0.64", "Ga 0.47 2.63 0.64", "Ga -1.46 -0.60 0.68", "N -1.07 -2.29 -0.14", "Ga 2.36 -0.60 0.54", "Ga 0.57 0.44 -2.41", "N 2.18 -2.41 -0.14", "Ga -1.08 -2.30 -2.12", "Ga 0.54 -3.24 0.52", "N -1.12 3.30 -0.15", "N 0.54 2.35 2.53", "N -1.13 -0.52 2.55", "N -2.80 0.44 -0.15", "Ga -2.67 2.29 0.50", "Ga 0.50 0.46 3.05", "N -1.09 -0.47 -2.78"], "next_state_found": {"method": "HSE06", "higher_by_eV": {"HSE06": 0.15}, "net_spin_μB": 1, "structure": "One H lies between the sites, with 1 N at 1.01 Å. One F lies between the sites, with 2 Ga at 1.90 to 1.97 Å, 2 N at 2.03 to 2.46 Å and 1 H at 2.18 Å. Those two atoms are 2.18 Å apart. Of the host's other atoms, these have drawn apart: Ga–N from 1.95 to 3.15 Å and Ga–N from 1.95 to 2.86 Å. Its largest moments, in μB, are 0.73 on N and 0.10 on F."}}, {"method": "HSE06", "charge": 0, "stable_for_fermi_levels_eV": [0.08, 3.2], "net_spin_μB": 0, "structure": "One F lies between the sites, with 1 H at 1.89 Å, 3 Ga at 1.93 to 2.15 Å and 5 N at 2.31 to 2.43 Å. One H lies between the sites, with 1 N at 1.00 Å. Those two atoms are 1.89 Å apart. Of the host's other atoms, these have drawn apart: N–Ga from 1.95 to 3.03 Å.", "energy_eV": {"HSE06": -821.064}, "of_which_Kumagai_Oba_correction_eV": 0, "nearest_atoms": ["F -0.77 0.45 -0.32", "H 0.77 -0.45 0.32", "N 0.65 -0.37 1.31", "Ga 0.40 -0.22 -1.71", "Ga -2.63 -0.29 -1.09", "Ga -1.06 2.44 -1.08", "Ga 2.26 -1.29 1.68", "Ga -1.11 -1.22 1.57", "Ga 0.51 1.58 1.57", "N -1.16 -1.31 -1.93", "N 0.57 1.67 -1.92", "N -2.72 -0.32 0.90", "N -1.07 2.53 0.91", "N 2.06 -1.18 -1.74", "N -2.67 1.56 -1.76"], "next_state_found": {"method": "HSE06", "higher_by_eV": {"HSE06": 0.2}, "net_spin_μB": 0, "structure": "One H lies between the sites, with 1 N at 1.01 Å. One F lies between the sites, with 3 Ga at 1.83 to 2.24 Å and 2 N at 2.33 to 2.38 Å. Those two atoms are 3.23 Å apart. Of the host's other atoms, these have drawn apart: Ga–N from 1.95 to 3.15 Å."}}, {"method": "HSE06", "charge": -2, "stable_for_fermi_levels_eV": null, "net_spin_μB": 0, "structure": "One F lies between the sites, with 5 Ga at 2.00 to 2.48 Å, 6 N at 2.33 to 2.44 Å and 1 H at 2.42 Å. One H lies between the sites, with 3 Ga at 1.80 to 1.82 Å. Those two atoms are 2.42 Å apart.", "energy_eV": {"HSE06": -813.898}, "of_which_Kumagai_Oba_correction_eV": 0.539}], "search": {"charges_tried": [-2, -1, 0, 1, 2, 3, 4], "r2SCAN_relaxations_in_the_small_cell": 416, "r2SCAN_relaxations_in_the_main_cell": 41, "HSE06_relaxations": 16}, "host_crystal": {"lattice": "relaxed in r²SCAN", "primitive_cell_Å": ["3.1830 0.0000 0.0000", "-1.5915 2.7566 0.0000", "0.0000 0.0000 5.1833"], "atoms_Å": ["Ga 0.0000 1.8377 0.0001", "Ga 1.5915 0.9189 2.5917", "N 0.0000 1.8377 1.9530", "N 1.5915 0.9189 4.5447"], "static_permittivity_in_r2SCAN_xx_yy_zz": [9.6, 9.6, 10.6], "supercells": {"small": {"atoms": 72, "nearest_image_Å": 9.9}, "main": {"atoms": 156, "nearest_image_Å": 12.6, "matrix": [[3, -1, 1], [-2, -3, 2], [1, -2, -2]], "k_point": [0.23, 0.27, 0.25]}, "large": {"atoms": 312, "nearest_image_Å": 16.4}}}, "notes_on_the_results": {"notes_with_values_in_HSE06_unless_they_name_another_method": ["F_i–H_i(+2) is metastable: in r²SCAN the same atoms are 1.41 eV lower as another defect, which isn't counted and wasn't itself searched. There: One N lies between the sites, with 1 H at 1.02 Å, 1 N at 1.49 Å and 2 Ga at 1.84 to 2.13 Å. One H lies between the sites, with 1 N at 1.02 Å. One F lies 0.58 Å from a 4-fold site of N, with 3 Ga at 1.96 to 2.54 Å, 1 N at 2.35 Å and 1 H at 2.41 Å. Of the host's other atoms, these have drawn apart: Ga–N from 1.95 to 2.65 Å.", "F_i–H_i(+2) is metastable: in HSE06 the same atoms are 0.37 eV lower as another defect, which isn't counted and wasn't itself searched. There: One N lies between the sites, with 1 N at 1.49 Å and 3 Ga at 1.81 to 2.31 Å. One F lies 0.70 Å from a 4-fold site of N, with 3 Ga at 2.00 to 2.12 Å, 1 H at 2.22 Å and 1 N at 2.39 Å. One H lies between the sites, with 1 N at 1.01 Å. Of the host's other atoms, these have drawn apart: Ga–N from 1.95 to 2.64 Å and Ga–N from 1.95 to 3.07 Å.", "In r²SCAN, at some Fermi levels, the atoms of F_i–H_i are lower as another defect of charge +2, which isn't counted. There: One N lies between the sites, with 1 H at 1.02 Å, 1 N at 1.49 Å and 2 Ga at 1.84 to 2.13 Å. One H lies between the sites, with 1 N at 1.02 Å. One F lies 0.58 Å from a 4-fold site of N, with 3 Ga at 1.96 to 2.54 Å, 1 N at 2.35 Å and 1 H at 2.41 Å. Of the host's other atoms, these have drawn apart: Ga–N from 1.95 to 2.65 Å.", "In r²SCAN, at some Fermi levels, the atoms of F_i are lower as another defect of charge +2, which isn't counted. There: One N lies between the sites, with 1 N at 1.38 Å and 2 Ga at 1.82 to 2.11 Å. One F lies 0.53 Å from a 4-fold site of N, with 4 Ga at 2.00 to 2.55 Å and 1 N at 2.40 Å. Those two atoms are 2.40 Å apart. Of the host's other atoms, these have drawn apart: N–Ga from 1.95 to 2.65 Å. Its largest moments, in μB, are 0.63 on N and 0.22 on N."]}, "run_times": ["search of many r²SCAN relaxations, four at a time, in the small cell, 11 runs (73 to 74 atoms): 830 to 1,611 s each on 16 vCPUs (AMD EPYC).", "r²SCAN relaxation, in the main cell, 42 runs: 49 to 275 s each on 8 vCPUs (AMD EPYC).", "HSE06 band edges, in the primitive cell (4 atoms): 11 s on 32 vCPUs (AMD EPYC).", "r²SCAN band edges, in the primitive cell, 2 runs (4 atoms): 6 to 9 s each on 32 vCPUs (AMD EPYC).", "HSE06 relaxation, in the main cell, 17 runs: 6 to 21 s each on one H100.", "r²SCAN relaxation, in the large cell: 58 s on 32 vCPUs (AMD EPYC).", "r²SCAN relaxation, in the large cell, 3 runs: 6 to 9 s each on one H100."]}